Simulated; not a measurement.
{"material": "amorphous SiO₂/largely crystalline HfO₂ with an oxide layer of 50% Sr and 50% Zr", "family": "dipole layers between amorphous silica and largely crystalline hafnia", "design": {"dopant": "Zr", "codopant": "Sr", "share": 50}, "added_cations_1e14_per_cm2": {"Sr": 3.63, "Zr": 3.63}, "method": "Learned potentials made this structure. NEP89 quenched the two films, and PET-MAD relaxed them, and then, with every mass set to 25 u, melted the middle of the stack at 5000 K, held it at 3200 K for 4.5 ps, cooled it to 1400 K in 9 ps and then to 100 K, and relaxed it. r²SCAN at 500 eV (PAW, Γ point, dipole correction) then relaxed it for up to 12 steps, towards 0.12 eV/Å. Atoms tagged 0 stayed where the potentials put them, and those tagged 2 moved as one body. The undoped stacks' and crystalline oxides' values were calculated beforehand in the DFT code, with the same PAW files. A threshold shift is the vacuum step of a blank, which is the same stack with a layer of HfO₂, less this stack's.", "check_against_measurements": "This method missed its check: for six elements, differences between mean shifts were 0.32 V off, where 0.25 was allowed and predicting no change gives 0.44. That supports a large change's direction, and not its size. The other quantities are unchecked. Measured with Sr alone, in other stacks: the most negative of five caps of unknown dose (Kirsch et al., Applied Physics Letters, 2008), whose shifts were 0.25 to 0.6 V in size (Sivasubramani et al., VLSI Symposium 2007). No measured shift was compared for Zr.", "limits": "There is no silicon channel, gate metal or fixed charge, and the layer was put at the interface by hand. The potentials have no explicit long-range electrostatics. PET-MAD's energies favour large dipoles more than r²SCAN's do, so it probably exaggerates differences between layers. The slab's free faces can set its gap. The melt's height is fixed by an assumed volume for each oxide, which the added thickness mostly repeats.", "note": "This is one small glass. Its step scatters from glass to glass by 0.6 to 1.2 V, depending on the layer, so only the mean of many is a prediction. A state's shares are as the DFT code divides it among the atoms, and another division would give other shares.", "zero_of_the_shifts": "The blank only adds HfO₂ to HfO₂, which should shift nothing, yet its vacuum step lies 0.26 ± 0.05 V from that of the stack with no layer, for an unknown cause. So the zero of these shifts is unsure by about that much, and those from the blank were mostly more negative than the measured ones.", "threshold_shift_of_all_cells_V": {"mean": -0.602, "standard_error": 0.078, "cells": 128, "mean_from_the_stack_with_no_layer": -0.338}, "r2SCAN": {"vacuum_step_hafnia_less_silica_eV": -0.868, "slab_gap_eV": 4.305, "highest_filled_state_shares": {"O": 0.96, "Si": 0.0, "Hf": 0.03, "Sr": 0.0, "Zr": 0.0}, "lowest_empty_state_shares": {"O": 0.39, "Si": 0.03, "Hf": 0.14, "Sr": 0.01, "Zr": 0.43}, "threshold_shift_V": 0.321, "largest_force_left_eV_per_angstrom": 0.547, "dopants": {"Sr": {"effective_coordination_number": 5.88, "oxygen_bond_angstrom": 2.598, "share_of_its_oxygens_on_Si": 0.2, "share_of_its_oxygens_on_Hf": 0.88}, "Zr": {"effective_coordination_number": 5.31, "oxygen_bond_angstrom": 2.076, "share_of_its_oxygens_on_Si": 0.61, "share_of_its_oxygens_on_Hf": 0.39}}, "Si_O_Si_bridges": 41, "oxygens_on_one_Si": 14, "O_O_bonds": 0}, "structure_from_the_learned_potentials": {"cell_angstrom": [10.5, 10.5, 29.0], "elements": "O O Si Si O O O O O Si O O O Si Si Si O O Si O Si O O Si O Si O Si O O O O O O O Si Si O Si O Si Si Si O O O Si Si O Si O O O O Si O O Si O O O O O O Si O O O O O Si O Hf O O O O Hf Hf Hf O O O O O Hf O Hf O Hf O O O O Hf Hf O O Hf O O O Hf Hf Hf O O O O Hf O O Hf O O Hf Hf O O O O O O O O Hf O Hf O O O O Hf O O O Hf Hf O Hf O O Hf O Sr O O Sr O O O Zr Sr Zr O O O O O Sr O Zr O Zr", "tags": "01011100010100111110101100111011011000000010000101000001101110110101001122121222111121212111222212121112122211222112112212211112111212212221121211111111111111111111", "positions_angstrom": [[4.548, 9.423, 6.191], [9.542, 3.627, 9.376], [1.286, 8.733, 8.8], [0.751, 0.92, 9.815], [3.04, 8.926, 14.77], [6.043, 1.769, 9.568], [8.358, 1.677, 8.361], [8.595, 7.397, 7.654], [8.01, 4.345, 7.466], [4.247, 6.859, 10.14], [7.079, 8.586, 5.701], [2.686, 3.808, 12.714], [4.397, 6.359, 8.578], [4.321, 5.8, 7.081], [5.913, 7.924, 12.208], [10.468, 9.873, 13.361], [9.016, 8.596, 9.967], [7.854, 3.882, 11.556], [9.089, 4.571, 10.631], [0.946, 1.65, 8.343], [9.336, 7.273, 9.106], [2.76, 8.645, 8.112], [6.396, 1.648, 12.326], [3.577, 9.314, 16.244], [8.089, 6.135, 5.475], [7.242, 4.876, 6.121], [9.701, 0.68, 10.213], [4.408, 1.864, 9.667], [4.648, 7.412, 13.081], [6.336, 0.711, 5.219], [5.702, 7.414, 10.66], [3.187, 7.984, 10.652], [6.229, 2.314, 7.258], [7.366, 7.472, 12.69], [4.258, 0.337, 16.344], [0.662, 1.818, 6.732], [0.393, 9.435, 6.125], [3.767, 2.085, 8.193], [6.037, 2.273, 5.661], [2.039, 2.406, 6.156], [8.977, 3.139, 7.93], [6.831, 1.205, 8.259], [5.933, 0.371, 11.39], [0.237, 0.528, 5.826], [6.647, 10.227, 7.638], [4.456, 2.57, 5.52], [3.451, 2.866, 6.775], [8.808, 9.966, 10.754], [1.895, 8.942, 5.683], [3.941, 4.157, 11.718], [9.952, 2.892, 6.647], [6.951, 3.549, 5.149], [3.434, 4.455, 7.057], [9.718, 8.455, 5.532], [8.378, 7.651, 6.067], [4.404, 0.548, 10.696], [1.402, 1.788, 11.011], [3.227, 8.516, 6.538], [1.468, 10.039, 12.7], [5.353, 4.071, 12.52], [10.422, 0.812, 14.08], [3.613, 6.975, 6.211], [4.73, 8.2, 16.563], [3.792, 5.563, 11.003], [6.135, 9.835, 6.14], [8.734, 6.006, 9.913], [0.512, 7.299, 8.976], [7.119, 3.264, 14.235], [0.296, 9.447, 7.738], [5.799, 5.492, 6.515], [6.765, 3.249, 12.62], [1.393, 9.907, 9.91], [1.536, 0.131, 22.321], [5.371, 8.886, 21.842], [1.016, 5.723, 17.882], [0.168, 0.135, 23.794], [1.4, 7.23, 20.153], [9.373, 1.881, 23.422], [1.536, 7.131, 22.32], [9.373, 8.88, 23.424], [6.656, 1.605, 17.961], [7.042, 8.8, 18.23], [1.482, 0.113, 20.148], [9.721, 3.544, 19.264], [5.416, 7.134, 23.8], [7.302, 5.327, 19.287], [8.228, 0.131, 23.85], [3.389, 2.095, 16.781], [2.648, 1.881, 22.038], [0.28, 5.387, 19.652], [2.262, 1.834, 15.037], [6.726, 0.069, 20.274], [0.169, 7.134, 23.795], [8.228, 3.632, 23.848], [4.12, 8.88, 23.425], [6.785, 7.132, 22.326], [9.669, 5.799, 14.213], [0.121, 5.387, 21.837], [0.684, 1.95, 19.562], [7.896, 1.882, 22.038], [5.946, 5.975, 17.992], [4.039, 7.667, 19.556], [6.431, 4.264, 15.887], [1.536, 3.632, 22.321], [2.573, 8.979, 19.418], [8.227, 7.13, 23.851], [5.416, 0.133, 23.799], [7.897, 5.382, 22.037], [1.603, 3.757, 20.202], [5.495, 1.66, 19.601], [7.899, 8.881, 22.038], [5.417, 3.633, 23.8], [4.12, 5.381, 23.426], [9.208, 9.782, 12.316], [3.985, 2.592, 18.67], [4.121, 1.88, 23.427], [10.354, 5.555, 16.279], [6.717, 7.094, 20.288], [0.122, 8.886, 21.838], [5.37, 5.386, 21.843], [4.594, 3.55, 16.046], [0.168, 3.633, 23.793], [2.976, 3.632, 23.848], [2.456, 9.19, 17.452], [9.527, 0.958, 19.106], [8.538, 2.341, 17.979], [6.515, 3.593, 20.123], [6.785, 0.13, 22.327], [4.248, 10.319, 19.474], [1.387, 1.999, 17.538], [10.352, 4.825, 11.569], [2.976, 0.131, 23.849], [6.657, 7.542, 16.742], [0.121, 1.886, 21.836], [2.649, 8.882, 22.034], [9.052, 6.284, 19.302], [9.372, 5.381, 23.423], [6.784, 3.632, 22.326], [5.37, 1.887, 21.842], [0.237, 2.102, 15.692], [7.272, 8.785, 15.25], [2.975, 7.131, 23.848], [5.682, 8.824, 19.712], [2.648, 5.382, 22.036], [3.86, 5.215, 19.684], [5.637, 9.582, 12.366], [9.839, 3.684, 16.478], [9.115, 9.039, 19.704], [0.355, 3.162, 13.824], [7.563, 4.129, 17.537], [10.219, 8.609, 14.302], [1.614, 1.896, 13.0], [3.701, 6.335, 15.079], [8.543, 7.513, 14.308], [6.231, 6.049, 15.239], [3.932, 3.095, 10.524], [1.52, 5.277, 15.237], [7.243, 10.345, 10.562], [8.67, 6.825, 16.362], [6.8, 0.546, 15.518], [9.008, 1.273, 16.358], [0.844, 5.148, 13.258], [1.91, 6.868, 13.019], [2.887, 8.445, 12.636]]}, "structure_after_r2SCAN": {"cell_angstrom": [10.5, 10.5, 29.0], "elements": "O O Si Si O O O O O Si O O O Si Si Si O O Si O Si O O Si O Si O Si O O O O O O O Si Si O Si O Si Si Si O O O Si Si O Si O O O O Si O O Si O O O O O O Si O O O O O Si O Hf O O O O Hf Hf Hf O O O O O Hf O Hf O Hf O O O O Hf Hf O O Hf O O O Hf Hf Hf O O O O Hf O O Hf O O Hf Hf O O O O O O O O Hf O Hf O O O O Hf O O O Hf Hf O Hf O O Hf O Sr O O Sr O O O Zr Sr Zr O O O O O Sr O Zr O Zr", "tags": "01011100010100111110101100111011011000000010000101000001101110110101001122121222111121212111222212121112122211222112112212211112111212212221121211111111111111111111", "positions_angstrom": [[4.548, 9.423, 6.191], [9.599, 3.66, 9.323], [1.286, 8.733, 8.8], [0.871, 0.963, 9.817], [3.37, 9.372, 14.506], [5.953, 1.473, 9.604], [8.358, 1.677, 8.361], [8.595, 7.397, 7.654], [8.01, 4.345, 7.466], [4.372, 7.017, 10.068], [7.079, 8.586, 5.701], [2.971, 3.923, 12.491], [4.397, 6.359, 8.578], [4.321, 5.8, 7.081], [6.083, 8.071, 12.019], [10.808, 10.159, 13.357], [9.083, 8.716, 9.915], [8.104, 3.95, 11.544], [9.256, 4.655, 10.568], [0.946, 1.65, 8.343], [9.342, 7.337, 9.106], [2.76, 8.645, 8.112], [6.476, 1.844, 12.274], [3.899, 9.776, 15.966], [8.089, 6.135, 5.475], [7.242, 4.876, 6.121], [9.863, 0.795, 10.401], [4.315, 2.011, 9.713], [4.868, 7.553, 12.946], [6.336, 0.711, 5.219], [5.882, 7.467, 10.498], [3.441, 8.256, 10.505], [6.229, 2.314, 7.258], [7.592, 7.781, 12.416], [4.598, 0.785, 16.063], [0.662, 1.818, 6.732], [0.393, 9.435, 6.125], [3.767, 2.085, 8.193], [6.037, 2.273, 5.661], [2.039, 2.406, 6.156], [8.977, 3.139, 7.93], [6.831, 1.205, 8.259], [5.986, 0.61, 11.289], [0.237, 0.528, 5.826], [6.647, 10.227, 7.638], [4.456, 2.57, 5.52], [3.451, 2.866, 6.775], [8.969, 10.02, 10.838], [1.895, 8.942, 5.683], [4.215, 4.394, 11.567], [9.952, 2.892, 6.647], [6.951, 3.549, 5.149], [3.434, 4.455, 7.057], [9.718, 8.455, 5.532], [8.378, 7.651, 6.067], [4.253, 0.969, 10.995], [1.744, 1.941, 10.749], [3.227, 8.516, 6.538], [1.734, 10.37, 12.598], [5.618, 4.344, 12.369], [10.567, 1.183, 13.794], [3.613, 6.975, 6.211], [5.0, 8.624, 16.309], [3.819, 5.837, 11.04], [6.135, 9.835, 6.14], [8.756, 6.068, 9.905], [0.512, 7.299, 8.976], [7.279, 3.445, 14.165], [0.296, 9.447, 7.738], [5.799, 5.492, 6.515], [6.942, 3.408, 12.558], [1.416, 9.91, 9.904], [1.952, 0.757, 21.915], [5.787, 9.511, 21.436], [1.337, 6.312, 17.418], [0.583, 0.76, 23.388], [1.805, 7.811, 19.749], [9.789, 2.506, 23.015], [1.951, 7.757, 21.914], [9.789, 9.505, 23.018], [6.929, 2.365, 17.517], [7.326, 9.42, 17.664], [1.873, 0.745, 19.765], [10.077, 4.203, 18.936], [5.832, 7.76, 23.394], [7.702, 5.935, 18.996], [8.644, 0.756, 23.443], [3.612, 2.498, 16.515], [3.064, 2.507, 21.631], [0.67, 6.025, 19.237], [2.48, 2.088, 14.782], [7.124, 0.669, 19.833], [0.584, 7.759, 23.388], [8.643, 4.257, 23.442], [4.536, 9.505, 23.019], [7.2, 7.757, 21.92], [10.024, 6.276, 13.821], [0.536, 6.012, 21.43], [1.019, 2.572, 19.247], [8.312, 2.507, 21.632], [6.217, 6.557, 17.849], [4.422, 8.272, 19.253], [6.583, 4.538, 15.736], [1.951, 4.257, 21.914], [2.946, 9.571, 19.114], [8.643, 7.756, 23.444], [5.832, 0.758, 23.392], [8.312, 6.008, 21.631], [1.989, 4.389, 19.799], [5.839, 2.25, 19.241], [8.314, 9.506, 21.632], [5.832, 4.258, 23.394], [4.536, 6.006, 23.02], [9.547, 9.647, 12.355], [4.269, 3.075, 18.366], [4.537, 2.505, 23.021], [10.599, 5.998, 15.896], [7.232, 7.817, 19.892], [0.537, 9.511, 21.431], [5.786, 6.011, 21.436], [4.665, 4.048, 15.815], [0.583, 4.258, 23.386], [3.391, 4.258, 23.442], [2.757, 9.735, 17.152], [9.827, 1.623, 18.858], [8.893, 2.99, 17.676], [6.941, 4.154, 19.755], [7.201, 0.756, 21.92], [4.626, 10.911, 19.108], [1.654, 2.549, 17.23], [10.624, 4.974, 11.318], [3.392, 0.756, 23.442], [6.925, 7.91, 16.355], [0.536, 2.512, 21.429], [3.065, 9.507, 21.628], [9.451, 6.91, 18.864], [9.788, 6.006, 23.016], [7.2, 4.257, 21.92], [5.785, 2.512, 21.436], [0.483, 2.526, 15.395], [7.453, 9.103, 14.802], [3.391, 7.756, 23.441], [6.065, 9.42, 19.261], [3.064, 6.007, 21.63], [4.224, 5.83, 19.289], [5.544, 9.699, 12.064], [10.078, 4.129, 16.175], [9.431, 9.651, 19.262], [0.608, 3.491, 13.538], [7.897, 4.797, 17.246], [10.615, 9.054, 14.482], [1.858, 2.147, 12.779], [3.864, 6.681, 14.962], [8.908, 8.015, 13.933], [6.341, 6.294, 15.093], [4.371, 3.523, 10.214], [1.759, 5.477, 14.904], [7.443, 10.491, 10.763], [8.895, 7.238, 15.931], [7.162, 0.813, 15.547], [9.348, 1.701, 16.194], [1.175, 5.492, 12.933], [2.131, 7.295, 12.847], [3.229, 8.835, 12.454]]}, "run_times": ["melt and quench of 2 cells with the learned potential PET-MAD, 64 runs (164 atoms): 3,184 to 4,962 s each on 4 vCPUs (AMD EPYC, Intel Xeon).", "r²SCAN relaxation, 128 runs (164 atoms): 120 to 1,260 s each on 16 vCPUs (AMD EPYC, Intel Xeon).", "HSE06 single point, 4 runs (164 atoms): 461 to 1,024 s each on 16 vCPUs (AMD EPYC, Intel Xeon)."]}